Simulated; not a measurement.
{"formula": "Y4Ni3C5", "space_group": "C2/m", "property": "electric field gradients and quadrupole couplings", "method": {"name": "r²SCAN", "program": "our DFT code", "known_error": "In our tests on 74 crystals, 83 quadrupole couplings of various elements lay typically 10% from the measured ones, and within 25% four times in five, though small ones can be far off."}, "notes": ["The gradients are for atoms at rest. Vzz is the tensor's principal value of largest size. A coupling is the size of eQVzz/h, for the isotope's tabulated quadrupole moment Q (Stone, IAEA, INDC(NDS)-0833, 2021). A site's number counts its element's sites in the structure's order."], "caution": "Some of these results are doubtful; see the notes after them.", "structure": {"cell": {"a": 11.337, "b": 3.668, "c": 9.235, "beta": 114.14}, "sites": [["Y", "4i", 0.1053, 0, 0.4086], ["Y", "4i", 0.2588, 0, 0.8305], ["Ni", "2a", 0, 0, 0], ["Ni", "4i", 0.4499, 0, 0.1646], ["C", "2b", 0, 0.5, 0], ["C", "4i", 0.3014, 0, 0.3805], ["C", "4i", 0.3961, 0, 0.3269]], "relaxed_in": "r²SCAN", "starting_structure": "a calculated one from the Alexandria database"}, "values": {"sites": {"Y1": {"Vzz_1e21_V_per_m2": 6.95, "asymmetry": 0.62}, "Y2": {"Vzz_1e21_V_per_m2": -5.03, "asymmetry": 0.02}, "Ni1": {"Vzz_1e21_V_per_m2": 4.1, "asymmetry": 0.93, "Vzz_axis": "at 90° to its shortest bond (to C)", "isotope": "61Ni", "quadrupole_coupling_size_MHz": 16.0, "highest_NQR_line_MHz": 9.11}, "Ni2": {"Vzz_1e21_V_per_m2": 4.39, "asymmetry": 0.93, "Vzz_axis": "at 83° to its shortest bond (to C)", "isotope": "61Ni", "quadrupole_coupling_size_MHz": 17.2, "highest_NQR_line_MHz": 9.75}, "C1": {"Vzz_1e21_V_per_m2": 2.53, "asymmetry": 0.39}, "C2": {"Vzz_1e21_V_per_m2": -2.98, "asymmetry": 0.13}, "C3": {"Vzz_1e21_V_per_m2": -3.75, "asymmetry": 0.02}}}, "ground_state": {"method": "r²SCAN", "program": "our DFT code", "energy_above_hull_meV_per_atom": 48, "magnetic_order": "none"}, "notes_on_the_results": {"notes": ["By Löwdin's projections, Ni1's d orbitals hold 8.75 electrons, and dxy + dx²−y² − (dxz + dyz)/2 − dz² is −0.24, with z along the axis of Vzz; Ni2's d orbitals hold 8.75 electrons, and dxy + dx²−y² − (dxz + dyz)/2 − dz² is −0.15, with z along the axis of Vzz. These counts move charge from anions to cations, so they compare only between sites with like neighbours, and to about 0.03 electron. A positive imbalance makes Vzz more positive, but uneven p orbitals, which aren't counted, often outweigh it.", "The gradient at Ni1 and Ni2 is less sure than the known error says. In our repeats of gradients over 0.3 × 10²¹ V/m² that passed our other checks, our DFT code's and VASP's sizes differed by over a quarter at 17 of 48 sites of Ni and 12 of 44 of Ir, against 4% of all others.", "At Y1, Y2, C1, C2 and C3, a coarser mesh of k-points may change the gradient by up to a quarter, or by 0.04 × 10²¹ V/m² where it is small.", "Where the asymmetry is near 1, Vzz's sign and axis say little."]}, "run_times": {"this_property": ["Our DFT code, r²SCAN single point with electric field gradients, 2 runs (12 atoms): 21 s (525 k-points) and 23 s (1,152 k-points) on 16 vCPUs (AMD EPYC).", "Our DFT code, r²SCAN single point (12 atoms, 525 k-points): 22 s on 16 vCPUs (AMD EPYC).", "Together these used 18 vCPU-minutes."]}}